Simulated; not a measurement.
{"formula": "La2YAs3", "space_group": "P-3m1", "property": "plasma frequency and Fermi velocity", "method": {"name": "r²SCAN+rVV10", "program": "The DFT code and BoltzTraP2 26.3.1", "known_error": "In our tests on 28 metals, its plasma frequencies missed the measured ones by 13% in the median and were mostly too high, most of all in the magnets Fe and FeSn, at 1.7 and 2.6 times the measured."}, "notes": ["BoltzTraP2 interpolated the bands from 846 irreducible k-points. The sums over the Fermi surface are at 300 K, without spin–orbit coupling. The plasma frequency is Drude's, unscreened. All electrons are taken to have one mean free path λ, which isn't calculated. Correlations that make electrons heavier are left out."], "caution": "Some of these results are doubtful; see the notes after them.", "structure": {"cell": {"a": 4.281, "c": 10.482}, "sites": [["La", "2d", "1/3", "2/3", 0.3268], ["Y", "1a", 0, 0, 0], ["As", "1b", 0, 0, 0.5], ["As", "2d", "1/3", "2/3", 0.8451]], "relaxed_in": "r²SCAN+rVV10", "starting_structure": "a calculated one from the Open Quantum Materials Database"}, "values": {"plasma_frequency_eV": 0.79, "rms_fermi_velocity_1e5_m_per_s": 3.66, "resistivity_times_mean_free_path_1e-16_ohm_m2": 307}, "ground_state": {"method": "r²SCAN+rVV10", "program": "dft", "energy_above_hull_meV_per_atom": 12, "magnetic_order": "none"}, "notes_on_the_results": {"notes": ["On their own k-mesh, these sums have 0.049 states per eV and atom at the Fermi level.", "The resistivity times λ is 305 × 10⁻¹⁶ Ω m² in the ab plane and 309 along c, with a harmonic mean of 307.", "In this method it has few carriers, whose number rests on a slight overlap of the bands, so these figures are only rough.", "The remaining notes are on the crystal's structure and ground state.", "The ground state's bands, in r²SCAN+rVV10, touch or overlap only slightly, and that functional can close a real gap."]}, "run_times": {"this_property": ["r²SCAN+rVV10 single point with band energies, 2 runs (6 atoms, 243 k-points): 15 s (bands at 68 k-points) and 16 s (bands at 119 k-points) on 4 vCPUs (AMD EPYC).", "r²SCAN+rVV10 single point with band energies, 5 runs (6 atoms, 243 k-points): from 9 s (bands at 320 k-points) to 14 s (bands at 846 k-points) on 16 vCPUs (AMD EPYC), summing to 52 s.", "BoltzTraP2, band interpolation and Boltzmann transport, 4 runs (6 atoms, 4 bands): from 4 s (362 irreducible k-points) to 8 s (846 irreducible k-points) on 4 vCPUs (AMD EPYC), summing to 22 s.", "Together these used 17 vCPU-minutes."]}}